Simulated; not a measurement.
{"material": "bilayer BaCNSCl(H₂O)", "family": "bilayers of layered halides, oxides and other crystals", "design": {"layer": "BaCNSCl(H2O)"}, "joint": "bilayer BaCNSCl(H₂O)", "method": "Two layers in vacuum, at 0 K, with their atoms and lattice relaxed in r²SCAN+rVV10 (PAW, 500 eV, and 700 eV for the lattice). They are also pressed up to 1.2 Å closer and relaxed again, and the lower minimum is kept. Stiffnesses are those between the layers' centres of mass, with each plane of atoms free to move as a whole, and that for shear is the mean of two directions. The parted layers keep the joint's lattice. Where a crystal has two unlike gaps that alternate, only one is calculated. Band gaps are found on a k-mesh, where any spin–orbit shift is r²SCAN's, and any shift to HSE06 is interpolated from a mesh that may be coarser. Energies and forces have no spin–orbit coupling or dipole correction. No other stacking, magnetic order or charge-density wave is sought.", "check_against_measurements": {"summary": "The gap was compared with those of 43 bulk crystals (Crystallography Open Database), 36 of them with halogens outermost. On the 40 that gave a value it was 0.02 Å too wide on average, and 0.11 Å off in a change between two of them, against 1.0 Å for predicting none. Only three had gaps under 2 Å, which came out about 0.16 Å too narrow, and without them the error is 0.09 Å against 0.46. All but one had at most 8 atoms in a layer's cell, as only half of the list does. The comparison leaves out hydroxides, which are unchecked, and five layers with pnictogens outermost that had been compared earlier, one of which was 1.1 Å wider than its bulk crystal. The stiffnesses were compared with 13 crystals' each, nearly all from a bulk crystal's elastic constants or vibrations, which needn't be a bilayer's. A change in the shear stiffness was off by a factor of 2.3, against 2.7 for predicting none, and one in the normal stiffness by a factor of 2.6, which is no better than predicting none. Without that same pnictogen the factors are 1.5 and 1.9. The work of separation is unchecked.", "properties": {"gap between the layers": {"bar": "met", "least_change_taken_as_resolved": "0.35 Å"}}, "failed": {"normal stiffness": "an error in a change of 0.96 in the logarithm, against a bar of 0.25 and 0.88 for predicting no change"}}, "start": "The layers began as they lie in a library's structure of the crystal, in space group 62, which a learned potential had relaxed. Their gap began at 0.28 Å. Once relaxed, they were pressed 1.2 Å closer and relaxed again, which led to the same energy, within 0.002 J/m².", "spins": "The calculation has no spin polarisation.", "k_mesh": [12, 9], "values": {"normal_stiffness_GPa_per_nm": 42.8, "breathing_mode_per_cm": 26.9, "breathing_mode_share_of_rigid_motion": 0.89, "shear_stiffness_GPa_per_nm": 21.6, "shear_modes_per_cm": [16.1, 21.9], "gap_between_outermost_nuclei_angstrom": 0.295, "nearest_atoms": "H–S", "nearest_distance_angstrom": 2.38, "work_of_separation_J_per_m2": 0.556, "rigid_pull_angstrom_and_J_per_m2": [[-0.3605, 0.1011], [-0.1805, 0.0222], [-0.0005, 0.0], [0.1795, 0.0167], [0.3595, 0.0582], [0.5395, 0.1134], [0.7195, 0.1743], [0.8995, 0.2357], [1.0795, 0.294]], "one_layer_as_it_lies_in_the_joint": {"method": "HSE06 plus r²SCAN's spin–orbit shift", "band_gap_eV": 4.55}, "bilayer": {"method": "HSE06 plus r²SCAN's spin–orbit shift", "band_gap_eV": 5.62}}, "structure_before_relaxing": {"lattice_angstrom": [[4.8201, 0.0, 0.0], [0.0, 5.9177, 0.0], [0.0, 0.0, 34.56]], "symbols": ["Ba", "S", "Cl", "O", "Ba", "N", "C", "Cl", "H", "H", "S", "N", "C", "O", "H", "H", "Ba", "N", "Ba", "Cl", "C", "Cl", "S", "O", "N", "C", "S", "O", "H", "H", "H", "H"], "positions_angstrom": [[3.615, 4.508, 13.862], [1.205, 2.713, 15.623], [3.615, 1.551, 12.606], [3.615, 5.051, 16.585], [1.205, 1.409, 10.489], [1.205, 0.02, 14.779], [1.205, 1.152, 15.124], [1.205, 4.367, 11.745], [2.833, 5.258, 17.142], [4.398, 5.258, 17.142], [3.615, 3.205, 8.728], [3.615, 5.898, 9.572], [3.615, 4.766, 9.227], [1.205, 0.866, 7.766], [1.988, 0.66, 7.208], [0.422, 0.66, 7.208], [3.615, 1.549, 20.698], [1.205, 2.978, 19.781], [1.205, 4.368, 24.071], [1.205, 1.408, 22.815], [1.205, 4.111, 19.436], [3.615, 4.51, 21.954], [1.205, 5.671, 18.937], [3.615, 2.093, 17.975], [3.615, 2.939, 24.988], [3.615, 1.807, 25.333], [3.615, 0.246, 25.832], [1.205, 3.825, 26.794], [4.398, 2.299, 17.418], [2.833, 2.299, 17.418], [0.422, 3.619, 27.352], [1.988, 3.619, 27.352]], "layer": [0, 0, 0, 0, 0, 0, 0, 0, 0, 0, 0, 0, 0, 0, 0, 0, 1, 1, 1, 1, 1, 1, 1, 1, 1, 1, 1, 1, 1, 1, 1, 1]}, "structure": {"lattice_angstrom": [[4.7132, 0.0, 0.0], [0.0, 5.8292, 0.0], [0.0, 0.0, 34.56]], "symbols": ["Ba", "S", "Cl", "O", "Ba", "N", "C", "Cl", "H", "H", "S", "N", "C", "O", "H", "H", "Ba", "N", "Ba", "Cl", "C", "Cl", "S", "O", "N", "C", "S", "O", "H", "H", "H", "H"], "positions_angstrom": [[3.535, 4.553, 13.95], [1.178, 2.765, 15.691], [3.535, 1.64, 12.722], [3.535, 4.999, 16.618], [1.178, 1.518, 10.603], [1.178, 0.073, 14.895], [1.178, 1.2, 15.225], [1.178, 4.426, 11.836], [2.77, 5.304, 17.133], [4.3, 5.304, 17.133], [3.535, 3.24, 8.851], [3.535, 5.917, 9.685], [3.535, 4.781, 9.364], [1.178, 0.681, 7.92], [1.944, 0.116, 7.773], [0.412, 0.116, 7.773], [3.535, 1.638, 20.61], [1.178, 2.988, 19.666], [1.178, 4.433, 23.957], [1.178, 1.511, 22.724], [1.178, 4.115, 19.335], [3.535, 4.555, 21.838], [1.178, 5.68, 18.869], [3.535, 2.084, 17.942], [3.535, 3.003, 24.875], [3.535, 1.867, 25.196], [3.535, 0.326, 25.709], [1.178, 3.596, 26.64], [4.3, 2.389, 17.428], [2.77, 2.389, 17.428], [0.412, 3.031, 26.787], [1.944, 3.031, 26.787]], "layer": [0, 0, 0, 0, 0, 0, 0, 0, 0, 0, 0, 0, 0, 0, 0, 0, 1, 1, 1, 1, 1, 1, 1, 1, 1, 1, 1, 1, 1, 1, 1, 1]}, "run_times": ["r²SCAN+rVV10 relaxation of the lattice in the DFT code, 2 runs (32 atoms): 771 to 1,922 s each on 16 vCPUs (AMD EPYC).", "r²SCAN+rVV10 relaxation, 3 runs (16 to 32 atoms): 271 to 789 s each on 16 vCPUs (AMD EPYC).", "r²SCAN+rVV10 single points, 33 runs (32 atoms): 75 to 1,079 s each on 16 vCPUs (AMD EPYC, Intel Xeon).", "r²SCAN+rVV10 band edges, 4 runs (16 to 32 atoms): 11 to 111 s each on 16 vCPUs (AMD EPYC, Intel Xeon).", "r²SCAN spin–orbit band edges, 2 runs (16 to 32 atoms): 177 to 406 s each on 60 vCPUs (Intel Xeon).", "HSE06 band edges, 2 runs (16 to 32 atoms): 530 to 1,090 s each on 16 vCPUs (AMD EPYC)."]}